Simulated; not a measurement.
{"series": "Capture at the (+2/+1) level of defects on a site of P in zinc-blende GaP", "what_changes": "the atom that is put in", "about": "These values are gathered from the members' own records, and the series may have further members that aren't given here. A pair of members is compared in the methods that have both. The methods disagree on it if two put it in opposite orders, each by more than any stated margin, and it's otherwise too close to tell if one is within that margin. Signs are counted likewise. A percentage is null where the mean size is within the margin. Agreement between methods doesn't show that they're right.", "quantities": [{"quantity": "the level above the valence band, in eV", "methods_and_checks": ["DFT, in supercells of 120 to 224 sites, with the screened hybrid HSE06, r²SCAN with 1/ε∞ of exact exchange (DD-r²SCAN), the middle-range hybrid HISS and plain r²SCAN. Each has its own band edges and its own curves, along the line between the two charges' minima. A small v is a vacancy. HSE06's levels passed their lab check, missing 55 measured ones, mostly in Si, Ge and GaN, by 0.13 eV on average (10% of the gap), while HISS's and r²SCAN's failed it. HSE06's differences within a host missed by 0.14 eV, nearly their own mean size, its only three in oxides were about 0.4 eV too shallow, and no gate oxide or silicon nitride was checked."], "members": [{"member": "v_P", "note": "+2 is never the stable charge. Its own record has further notes. It's outside the gap in r²SCAN.", "HSE06": 0.08, "DD-r²SCAN": 0.14, "HISS": 0.4, "r²SCAN": -0.16}, {"member": "Cl_P", "note": "+1 is never the stable charge.", "HSE06": 1.64, "DD-r²SCAN": 1.66, "HISS": 1.92, "r²SCAN": 1.3}], "agreement": {"margin": 0.03, "all methods": {"on_each_member's_sign": {"agree": 1, "disagree": 1}, "on_each_pair's_order": {"agree": 1, "disagree": 0}}, "DD-r²SCAN against HSE06": {"on_each_member's_sign": {"agree": 2, "disagree": 0}, "on_each_pair's_order": {"agree": 1, "disagree": 0}, "mean_difference": 0.04, "mean_absolute_difference_as_percent_of_the_mean_size": 4.7, "mean_absolute_difference_in_changes_between_members_as_percent_of_their_mean_size": 2.6}, "HISS against HSE06": {"on_each_member's_sign": {"agree": 2, "disagree": 0}, "on_each_pair's_order": {"agree": 1, "disagree": 0}, "mean_difference": 0.3, "mean_absolute_difference_as_percent_of_the_mean_size": 34.9, "mean_absolute_difference_in_changes_between_members_as_percent_of_their_mean_size": 2.6}, "r²SCAN against HSE06": {"on_each_member's_sign": {"agree": 1, "disagree": 1}, "on_each_pair's_order": {"agree": 1, "disagree": 0}, "mean_difference": -0.29, "mean_absolute_difference_as_percent_of_the_mean_size": 33.7, "mean_absolute_difference_in_changes_between_members_as_percent_of_their_mean_size": 6.4}}}, {"quantity": "the mean of the two charges' relaxation energies, in eV", "methods_and_checks": ["DFT, in supercells of 120 to 224 sites, with the screened hybrid HSE06, r²SCAN with 1/ε∞ of exact exchange (DD-r²SCAN), the middle-range hybrid HISS and plain r²SCAN. Each has its own band edges and its own curves, along the line between the two charges' minima. A small v is a vacancy. These missed their lab check: 20 in HSE06, mostly in GaN, were too large by 0.17 eV on average (53% of their mean), as an offset and not a factor, though changes within a host were good to 28%."], "members": [{"member": "v_P", "note": "+2 is never the stable charge. Its own record has further notes. HSE06's, DD-r²SCAN's and r²SCAN's rest on an extended curve.", "HSE06": 0.65, "DD-r²SCAN": 0.61, "HISS": 0.64, "r²SCAN": 0.55}, {"member": "Cl_P", "note": "+1 is never the stable charge.", "HSE06": 0.06, "DD-r²SCAN": 0.06, "HISS": 0.06, "r²SCAN": 0.05}], "agreement": {"margin": 0.03, "all methods": {"on_each_member's_sign": {"agree": 2, "disagree": 0}, "on_each_pair's_order": {"agree": 1, "disagree": 0}}, "DD-r²SCAN against HSE06": {"on_each_member's_sign": {"agree": 2, "disagree": 0}, "on_each_pair's_order": {"agree": 1, "disagree": 0}, "mean_difference": -0.02, "mean_absolute_difference_as_percent_of_the_mean_size": 5.6, "mean_absolute_difference_in_changes_between_members_as_percent_of_their_mean_size": 6.8}, "HISS against HSE06": {"on_each_member's_sign": {"agree": 2, "disagree": 0}, "on_each_pair's_order": {"agree": 1, "disagree": 0}, "mean_difference": -0.005, "mean_absolute_difference_as_percent_of_the_mean_size": 1.4, "mean_absolute_difference_in_changes_between_members_as_percent_of_their_mean_size": 1.7}, "r²SCAN against HSE06": {"on_each_member's_sign": {"agree": 2, "disagree": 0}, "on_each_pair's_order": {"agree": 1, "disagree": 0}, "mean_difference": -0.055, "mean_absolute_difference_as_percent_of_the_mean_size": 15.5, "mean_absolute_difference_in_changes_between_members_as_percent_of_their_mean_size": 15.3}}}]}